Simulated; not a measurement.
{"material": "amorphous SiO₂/largely crystalline HfO₂ with an oxide layer of 75% Ba and 25% Sr", "family": "dipole layers between amorphous silica and largely crystalline hafnia", "design": {"dopant": "Sr", "codopant": "Ba", "share": 75}, "added_cations_1e14_per_cm2": {"Ba": 5.44, "Sr": 1.81}, "method": "Learned potentials made this structure. NEP89 quenched the two films, and PET-MAD relaxed them, and then, with every mass set to 25 u, melted the middle of the stack at 5000 K, held it at 3200 K for 4.5 ps, cooled it to 1400 K in 9 ps and then to 100 K, and relaxed it. r²SCAN at 500 eV (PAW, Γ point, dipole correction) then relaxed it for up to 12 steps, towards 0.12 eV/Å. Atoms tagged 0 stayed where the potentials put them, and those tagged 2 moved as one body. The undoped stacks' and crystalline oxides' values were calculated beforehand in the DFT code, with the same PAW files. A threshold shift is the vacuum step of a blank, which is the same stack with a layer of HfO₂, less this stack's.", "check_against_measurements": "This method missed its check: for six elements, differences between mean shifts were 0.32 V off, where 0.25 was allowed and predicting no change gives 0.44. That supports a large change's direction, and not its size. The other quantities are unchecked. No measured shift was compared for Ba. Measured with Sr alone, in other stacks: the most negative of five caps of unknown dose (Kirsch et al., Applied Physics Letters, 2008), whose shifts were 0.25 to 0.6 V in size (Sivasubramani et al., VLSI Symposium 2007).", "limits": "There is no silicon channel, gate metal or fixed charge, and the layer was put at the interface by hand. The potentials have no explicit long-range electrostatics. PET-MAD's energies favour large dipoles more than r²SCAN's do, so it probably exaggerates differences between layers. The slab's free faces can set its gap. The melt's height is fixed by an assumed volume for each oxide, which the added thickness mostly repeats.", "note": "This is one small glass. Its step scatters from glass to glass by 0.6 to 1.2 V, depending on the layer, so only the mean of many is a prediction. A state's shares are as the DFT code divides it among the atoms, and another division would give other shares.", "zero_of_the_shifts": "The blank only adds HfO₂ to HfO₂, which should shift nothing, yet its vacuum step lies 0.26 ± 0.05 V from that of the stack with no layer, for an unknown cause. So the zero of these shifts is unsure by about that much, and those from the blank were mostly more negative than the measured ones.", "threshold_shift_of_all_cells_V": {"mean": -1.369, "standard_error": 0.078, "cells": 128, "mean_from_the_stack_with_no_layer": -1.104}, "r2SCAN": {"vacuum_step_hafnia_less_silica_eV": -0.076, "slab_gap_eV": 4.086, "highest_filled_state_shares": {"O": 0.94, "Si": 0.0, "Hf": 0.03, "Sr": 0.01, "Ba": 0.02}, "lowest_empty_state_shares": {"O": 0.69, "Si": 0.22, "Hf": 0.03, "Sr": 0.02, "Ba": 0.05}, "threshold_shift_V": -1.306, "largest_force_left_eV_per_angstrom": 1.252, "dopants": {"Ba": {"effective_coordination_number": 5.57, "oxygen_bond_angstrom": 2.696, "share_of_its_oxygens_on_Si": 0.41, "share_of_its_oxygens_on_Hf": 0.72}, "Sr": {"effective_coordination_number": 5.22, "oxygen_bond_angstrom": 2.491, "share_of_its_oxygens_on_Si": 0.56, "share_of_its_oxygens_on_Hf": 0.56}}, "Si_O_Si_bridges": 43, "oxygens_on_one_Si": 10, "O_O_bonds": 0}, "structure_from_the_learned_potentials": {"cell_angstrom": [10.5, 10.5, 30.0], "elements": "O O O O O O O O Si O Si O O O Si O Si O O Si O Si O O Si Si Si O O O Si O O O Si O Si O O O Si O O O O O O O O Si Si Si Si O Si O O O O Si O O Si O Si O Si O O O Si Si Hf O O Hf Hf O O O O Hf O O O O O Hf O Hf O O O O Hf O O Hf O Hf O Hf O O O O O O Hf O O O O Hf Hf Hf O Hf O O Hf O O O Hf O Hf O O O Hf Hf O O Hf O Hf O O O Hf O Hf O O Sr O Ba O O O O Ba O Ba Ba Ba Ba Sr O", "tags": "0010101011011011001010000001111001010101011010001010001011110011101010112121222212122121111211212112121222112222121121221121221221221121111212111111111111111111", "positions_angstrom": [[5.346, 7.885, 5.738], [6.791, 5.822, 6.139], [7.031, 9.953, 10.533], [0.037, 2.566, 6.954], [5.408, 5.133, 12.128], [3.437, 4.273, 8.373], [8.07, 5.803, 12.392], [1.665, 0.792, 5.986], [4.377, 9.053, 12.674], [7.7, 1.832, 10.54], [1.586, 2.216, 6.748], [7.17, 4.734, 10.082], [1.501, 9.832, 10.596], [2.336, 8.826, 7.485], [8.014, 0.467, 9.73], [1.896, 3.43, 10.418], [7.77, 0.373, 6.587], [4.191, 5.452, 6.115], [7.445, 3.491, 12.457], [1.474, 7.513, 7.961], [5.556, 1.913, 12.196], [8.383, 5.905, 6.408], [7.542, 0.557, 8.183], [5.347, 9.317, 7.935], [9.937, 8.491, 6.198], [5.214, 8.133, 9.049], [2.143, 9.734, 6.124], [1.037, 3.653, 13.082], [5.982, 8.594, 12.482], [3.896, 8.723, 9.717], [0.1, 10.461, 11.253], [5.153, 6.782, 8.134], [8.458, 3.424, 8.274], [2.98, 2.13, 12.355], [2.932, 2.97, 9.188], [4.145, 10.38, 11.74], [5.375, 6.476, 6.537], [8.54, 7.924, 11.287], [8.534, 5.994, 8.034], [3.104, 8.115, 11.929], [9.028, 3.075, 6.776], [10.375, 9.374, 15.803], [9.593, 5.421, 10.242], [8.937, 9.77, 6.288], [0.203, 6.641, 12.299], [9.098, 7.178, 5.662], [3.725, 9.862, 5.683], [1.899, 6.135, 7.181], [9.549, 0.016, 9.983], [8.52, 4.809, 9.144], [7.033, 8.49, 11.201], [2.922, 4.879, 6.942], [5.168, 9.394, 6.306], [10.449, 7.977, 7.653], [6.666, 8.541, 18.009], [0.84, 8.941, 5.419], [6.252, 7.589, 10.126], [0.433, 1.551, 11.542], [8.454, 0.802, 16.556], [1.508, 2.666, 11.89], [6.382, 10.398, 5.873], [2.355, 1.893, 8.135], [2.492, 8.59, 10.444], [4.076, 2.1, 9.998], [7.188, 1.929, 12.077], [8.192, 1.866, 6.079], [4.19, 1.464, 11.498], [2.261, 3.598, 6.151], [1.756, 7.379, 9.587], [8.988, 4.465, 5.924], [9.328, 6.455, 11.552], [6.909, 4.867, 11.694], [3.973, 2.428, 24.155], [7.259, 3.431, 15.753], [2.684, 4.181, 24.525], [1.627, 4.204, 15.131], [1.307, 4.18, 23.056], [0.185, 9.43, 22.759], [7.965, 5.923, 22.565], [7.959, 9.425, 22.564], [2.145, 4.087, 17.444], [3.969, 9.428, 24.156], [2.708, 5.662, 14.505], [5.438, 5.929, 22.758], [5.123, 7.678, 24.577], [4.287, 4.7, 19.827], [2.711, 9.428, 22.573], [10.297, 3.704, 17.572], [1.357, 0.624, 21.023], [2.361, 5.161, 19.203], [9.416, 3.703, 20.807], [7.929, 7.677, 24.517], [6.262, 1.114, 20.932], [0.16, 5.311, 18.908], [1.306, 7.681, 23.057], [6.214, 2.632, 18.947], [2.678, 0.678, 24.527], [9.304, 9.474, 20.295], [10.147, 7.676, 20.725], [3.975, 5.928, 24.153], [6.52, 4.08, 20.979], [6.558, 4.179, 23.05], [5.981, 7.608, 21.008], [10.37, 7.681, 24.581], [5.125, 4.178, 24.578], [2.681, 7.681, 24.529], [5.486, 9.643, 18.037], [3.53, 1.917, 19.246], [9.218, 9.428, 24.148], [2.715, 5.932, 22.572], [0.187, 2.43, 22.759], [5.434, 9.43, 22.76], [9.222, 1.039, 20.489], [9.22, 2.429, 24.149], [3.141, 1.995, 17.198], [0.518, 2.264, 20.491], [5.121, 0.679, 24.58], [4.863, 2.725, 20.402], [7.928, 0.681, 24.513], [10.368, 0.679, 24.577], [0.059, 0.434, 17.005], [7.791, 8.863, 19.2], [7.931, 4.181, 24.526], [2.648, 6.988, 18.8], [6.551, 0.68, 23.048], [7.962, 2.437, 22.565], [7.015, 2.098, 17.111], [0.19, 5.931, 22.764], [10.372, 4.177, 24.579], [7.433, 8.347, 16.602], [1.304, 0.68, 23.055], [9.219, 5.927, 24.151], [1.493, 4.115, 20.862], [5.042, 1.841, 16.621], [6.554, 7.68, 23.047], [10.302, 9.754, 18.626], [9.57, 5.725, 20.64], [2.178, 0.302, 16.944], [2.949, 2.793, 15.314], [2.713, 2.426, 22.574], [6.032, 6.013, 19.956], [5.435, 2.43, 22.76], [7.838, 2.514, 20.307], [10.383, 4.98, 15.951], [3.941, 9.042, 14.178], [8.177, 9.712, 14.701], [7.878, 1.106, 13.228], [4.185, 9.54, 20.332], [0.668, 2.11, 18.533], [0.208, 2.391, 16.02], [5.837, 7.103, 18.291], [8.572, 3.003, 18.319], [9.689, 7.392, 17.468], [10.221, 9.764, 12.608], [1.216, 8.26, 13.976], [3.712, 8.401, 16.741], [5.137, 3.66, 14.451], [2.839, 5.551, 11.896], [9.094, 3.098, 14.286], [8.001, 5.943, 19.567]]}, "structure_after_r2SCAN": {"cell_angstrom": [10.5, 10.5, 30.0], "elements": "O O O O O O O O Si O Si O O O Si O Si O O Si O Si O O Si Si Si O O O Si O O O Si O Si O O O Si O O O O O O O O Si Si Si Si O Si O O O O Si O O Si O Si O Si O O O Si Si Hf O O Hf Hf O O O O Hf O O O O O Hf O Hf O O O O Hf O O Hf O Hf O Hf O O O O O O Hf O O O O Hf Hf Hf O Hf O O Hf O O O Hf O Hf O O O Hf Hf O O Hf O Hf O O O Hf O Hf O O Sr O Ba O O O O Ba O Ba Ba Ba Ba Sr O", "tags": "0010101011011011001010000001111001010101011010001010001011110011101010112121222212122121111211212112121222112222121121221121221221221121111212111111111111111111", "positions_angstrom": [[5.346, 7.885, 5.738], [6.791, 5.822, 6.139], [7.079, 9.82, 10.432], [0.037, 2.566, 6.954], [5.712, 5.299, 12.266], [3.437, 4.273, 8.373], [8.426, 5.689, 12.418], [1.665, 0.792, 5.986], [4.489, 9.103, 12.612], [7.512, 1.778, 10.536], [1.586, 2.216, 6.748], [7.245, 4.746, 10.154], [1.517, 9.869, 10.599], [2.336, 8.826, 7.485], [7.984, 0.455, 9.739], [1.863, 3.42, 10.36], [7.77, 0.373, 6.587], [4.191, 5.452, 6.115], [7.584, 3.431, 12.489], [1.474, 7.513, 7.961], [5.474, 2.141, 12.271], [8.383, 5.905, 6.408], [7.542, 0.557, 8.183], [5.347, 9.317, 7.935], [9.937, 8.491, 6.198], [5.214, 8.133, 9.049], [2.143, 9.734, 6.124], [1.096, 3.735, 12.964], [6.055, 8.553, 12.455], [3.874, 8.725, 9.67], [0.097, 10.482, 11.255], [5.153, 6.782, 8.134], [8.458, 3.424, 8.274], [2.865, 1.975, 12.272], [2.932, 2.97, 9.188], [4.351, 10.429, 11.666], [5.375, 6.476, 6.537], [8.566, 7.793, 11.171], [8.534, 5.994, 8.034], [3.195, 8.17, 11.9], [9.028, 3.075, 6.776], [10.962, 9.68, 15.661], [9.7, 5.364, 10.145], [8.937, 9.77, 6.288], [0.446, 6.75, 12.025], [9.098, 7.178, 5.662], [3.725, 9.862, 5.683], [1.899, 6.135, 7.181], [9.543, 0.076, 9.989], [8.52, 4.809, 9.144], [7.077, 8.398, 11.161], [2.922, 4.879, 6.942], [5.168, 9.394, 6.306], [10.449, 7.977, 7.653], [7.379, 9.016, 17.816], [0.84, 8.941, 5.419], [6.186, 7.516, 10.147], [0.331, 1.592, 11.588], [8.966, 1.063, 16.165], [1.481, 2.676, 11.823], [6.382, 10.398, 5.873], [2.355, 1.893, 8.135], [2.492, 8.606, 10.446], [4.104, 2.172, 10.011], [7.091, 1.927, 12.106], [8.192, 1.866, 6.079], [4.209, 1.519, 11.521], [2.261, 3.598, 6.151], [1.763, 7.395, 9.575], [8.988, 4.465, 5.924], [9.523, 6.426, 11.44], [7.156, 4.861, 11.79], [4.584, 2.839, 23.939], [7.623, 3.448, 15.674], [3.295, 4.592, 24.309], [1.844, 4.371, 14.858], [1.919, 4.59, 22.839], [0.797, 9.841, 22.542], [8.576, 6.334, 22.348], [8.571, 9.836, 22.348], [2.656, 4.482, 17.215], [4.581, 9.839, 23.939], [2.913, 5.805, 14.097], [6.05, 6.34, 22.541], [5.735, 8.089, 24.36], [4.814, 5.206, 19.556], [3.323, 9.839, 22.356], [10.654, 4.056, 17.418], [1.905, 1.022, 20.812], [2.819, 5.554, 18.912], [9.932, 4.095, 20.538], [8.541, 8.088, 24.3], [6.817, 1.486, 20.727], [0.645, 5.6, 18.751], [1.918, 8.092, 22.84], [6.661, 3.004, 18.762], [3.29, 1.089, 24.31], [9.913, 9.904, 20.189], [10.725, 8.034, 20.478], [4.587, 6.339, 23.937], [7.069, 4.521, 20.747], [7.17, 4.59, 22.834], [6.603, 8.028, 20.834], [10.981, 8.092, 24.364], [5.737, 4.589, 24.361], [3.293, 8.092, 24.312], [6.546, 10.439, 17.526], [3.981, 2.42, 19.117], [9.829, 9.839, 23.931], [3.326, 6.343, 22.355], [0.799, 2.841, 22.543], [6.045, 9.841, 22.544], [9.781, 1.444, 20.351], [9.831, 2.84, 23.932], [3.44, 2.453, 17.075], [1.072, 2.668, 20.292], [5.733, 1.09, 24.363], [5.337, 3.259, 20.197], [8.54, 1.092, 24.296], [10.98, 1.09, 24.36], [0.502, 0.757, 16.805], [8.374, 9.321, 19.105], [8.542, 4.592, 24.309], [2.954, 7.352, 18.309], [7.162, 1.091, 22.831], [8.573, 2.848, 22.348], [7.322, 2.091, 17.01], [0.802, 6.342, 22.548], [10.984, 4.588, 24.362], [8.196, 8.392, 16.545], [1.916, 1.09, 22.838], [9.831, 6.338, 23.934], [2.06, 4.51, 20.662], [5.326, 2.215, 16.569], [7.165, 8.091, 22.83], [10.827, 10.208, 18.48], [10.022, 6.109, 20.48], [2.611, 0.691, 16.837], [3.313, 3.117, 15.11], [3.325, 2.837, 22.357], [6.556, 6.487, 19.726], [6.047, 2.841, 22.543], [8.345, 2.868, 20.092], [10.823, 5.362, 15.864], [4.054, 9.145, 14.117], [8.643, 9.724, 14.574], [7.762, 0.954, 13.144], [5.04, 10.071, 20.123], [1.215, 2.557, 18.32], [0.656, 2.745, 15.856], [6.177, 7.872, 18.251], [9.021, 3.093, 18.101], [10.538, 7.765, 17.466], [10.26, 9.725, 12.591], [1.442, 8.069, 13.944], [4.18, 9.193, 16.67], [5.496, 4.38, 14.768], [3.215, 5.529, 11.641], [9.299, 2.71, 14.208], [8.503, 6.367, 19.303]]}, "run_times": ["melt and quench of 2 cells with the learned potential PET-MAD, 64 runs (160 atoms): 3,698 to 8,943 s each on 4 vCPUs (AMD EPYC, Intel Xeon).", "r²SCAN relaxation, 128 runs (160 atoms): 133 to 767 s each on 16 vCPUs (AMD EPYC, Intel Xeon).", "HSE06 single point, 4 runs (160 atoms): 456 to 1,087 s each on 16 vCPUs (AMD EPYC, Intel Xeon)."]}